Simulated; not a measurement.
{"formula": "Lu3AgO6", "space_group": "P-1", "property": "relaxed structure and formation energy", "method": {"name": "r²SCAN", "program": "dft", "known_error": "On oxides and halides in our tests, it missed measured formation enthalpies by 0.07 eV per atom and volumes by 1% on average. Its competing phases and elements may have used any of our builds. Put on one zero, their energies agreed within 0.13 meV per atom in nine of ten, but about one magnetic run in fifty ended in another state."}, "notes": ["A learned potential took the relaxation's first steps, and DFT finished it. No distortion of lower symmetry was looked for, except any that an order of spins or orbitals brings, so the crystal may be unstable against one.", "The hull is built from a list of measured and predicted phases of these elements, in the same method. Most of those were relaxed by a learned potential and then loosely by DFT, which in a few left the potential's cell as it was.", "In our tests the cohesive energies of 22 transition metals missed by 0.4 eV per atom on average, and a compound carries its elements' errors in proportion.", "A label such as Lu1 counts that element's sites, in the structure's order.", "The formation energy is relative to fcc Ag, hcp Lu (ferromagnetic in r²SCAN, unlike the real metal; the moments lower that metal by about 25 meV per Lu atom) and O₂ molecules.", "Our list of phases has no other structure of this formula, so none was compared.", "In our tests on oxides and fluorides of Cu or Ag that is beyond divalent, the gap in r²SCAN was typically 45 to 65% narrower than HSE06's, which may itself be too wide."], "values": {"formation_energy_eV_per_atom": -2.93, "energy_above_hull_meV_per_atom": 0, "cohesive_energy_eV_per_atom": 6.22, "band_gap_eV": 1.0, "gap_is_direct": false, "least_direct_gap_eV": 1.25, "density_g_per_cm3": 9.47, "volume_Å3_per_atom": 12.78, "magnetic_order": "none", "dimensions_of_bonding": 3, "is_polar": false, "nearest_neighbours_Å": {"Ag–O": 2.0, "Lu–O": 2.17}, "neighbours": {"Ag": "4 O (2 at 2.00 and 2 at 2.02 Å) [AgO₄ square, angles 86 to 94°]", "Lu1": "6 O (2 at 2.20, 2 at 2.23 and 2 at 2.24 Å) [LuO₆ octahedron, angles 77 to 103°]", "Lu2": "7 O at 2.17 to 2.44 Å", "O1": "1 Ag at 2.00 Å and 3 Lu (1 at 2.20, 1 at 2.27 and 1 at 2.28 Å)", "O2": "1 Ag at 2.02 Å and 3 Lu (1 at 2.25, 1 at 2.27 and 1 at 2.44 Å)", "O3": "4 Lu at 2.17 to 2.32 Å"}, "shortest_distances_of_other_pairs_Å": {"Ag–Lu": 3.15, "Ag–Ag": 3.45, "Lu–Lu": 3.45}, "lowest_mixture_of_other_formulas": [{"formula": "Lu2O3", "space_group": "Ia-3", "share_of_atoms": 0.75, "formation_energy_eV_per_atom": -3.86, "structure_is_from": "the Materials Project"}, {"formula": "AgO", "space_group": "P2_1/c", "share_of_atoms": 0.2, "formation_energy_eV_per_atom": -0.156, "structure_is_from": "the Materials Project"}, {"formula": "O2", "space_group": "C2/m", "share_of_atoms": 0.05, "formation_energy_eV_per_atom": -0.028, "structure_is_from": "the Materials Project"}], "energy_above_that_mixture_meV_per_atom": -3}, "structure": {"cell": {"a": 3.455, "b": 5.457, "c": 6.955, "alpha": 89.39, "beta": 77.22, "gamma": 88.67}, "sites": [["Ag", "1a", 0, 0, 0], ["Lu", "1b", 0, 0, 0.5], ["Lu", "2i", 0.3851, 0.5326, 0.7635], ["O", "2i", 0.1313, 0.1971, 0.2163], ["O", "2i", 0.1709, 0.6776, 0.1027], ["O", "2i", 0.474, 0.2567, 0.534]], "relaxed_in": "r²SCAN", "before_relaxation": {"source": "a guess, made by putting other elements into another crystal's structure, and relaxing or resizing it with learned potentials", "space_group": "P-1", "cell": {"a": 3.459, "b": 5.44, "c": 6.923, "alpha": 89.61, "beta": 77.09, "gamma": 88.75}, "sites": [["Ag", "1a", 0, 0, 0], ["Lu", "1b", 0, 0, 0.5], ["Lu", "2i", 0.3816, 0.5317, 0.7639], ["O", "2i", 0.1325, 0.199, 0.2158], ["O", "2i", 0.1759, 0.6786, 0.1032], ["O", "2i", 0.4746, 0.2557, 0.5339]]}}, "notes_on_the_results": {"notes": ["Through its 4 O, Ag shares edges with 2 Lu, and corners with 8 Lu. Through its 6 O, Lu1 shares edges with 6 Lu, and corners with 2 Ag and 4 Lu (Lu–O–Lu 119 to 123°). Through its 7 O, Lu2 shares edges with 1 Ag and 7 Lu, and corners with 3 Ag and 2 Lu.", "The relaxed crystal is itself among the listed phases, one built by analogy with a form of Gd₃AuO₆.", "No lower state came from starting with parallel or opposed spins.", "The band gap is indirect, from Γ to the zone-boundary point k = (0, 0.5, 0). The least direct gap lies at the zone-boundary point k = (0, 0.5, 0). Here k is in the reciprocal axes of the conventional cell."]}, "run_times": {"relaxation_and_ground_state": ["The learned potential PET-MAD, first guess at the structure, which DFT may not use (10 atoms): 10 s on 4 vCPUs (AMD EPYC).", "r²SCAN single point, 4 runs: from 9 s (10 atoms, 54 k-points, light settings) to 30 s (20 atoms, 24 k-points, spin-polarised, light settings) on 4 vCPUs, summing to 69 s.", "r²SCAN single point (10 atoms, 330 k-points): 18 s on 16 vCPUs (Intel Xeon).", "r²SCAN relaxation (10 atoms, 84 k-points, 6 steps): 4 s on 16 vCPUs (AMD EPYC).", "r²SCAN single point with band energies (10 atoms, 84 k-points, bands at 235 k-points): 12 s on 16 vCPUs (Intel Xeon).", "r²SCAN single point with band energies (10 atoms, 84 k-points, bands at 14 k-points): 14 s on 4 vCPUs (Intel Xeon).", "Together these used 15 vCPU-minutes."]}}